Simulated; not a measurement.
{"formula": "Sr6AuZn", "space_group": "I4/mmm", "property": "electric field gradients and quadrupole couplings", "method": {"name": "r²SCAN", "program": "dft", "known_error": "In our tests on 74 crystals, 83 quadrupole couplings of various elements lay typically 10% from the measured ones, and within 25% four times in five, though small ones can be far off."}, "notes": ["The gradients are for atoms at rest. Vzz is the tensor's principal value of largest size. A coupling is the size of eQVzz/h, for the isotope's tabulated quadrupole moment Q (Stone, IAEA, INDC(NDS)-0833, 2021). A site's number counts its element's sites in the structure's order. The gradients are calculated with harder PAW data than usual, which can change the gradients at elements other than Au by about a tenth.", "Spin–orbit coupling is left out, which can move the gradients at and beside Au. In our tests it moved some heavy elements' by next to nothing, and Bi's in Bi₂Se₃ by over half."], "caution": "Some of these results are doubtful; see the notes after them.", "structure": {"cell": {"a": 5.606, "c": 20.859}, "sites": [["Sr", "4e", 0, 0, 0.2518], ["Sr", "8g", 0, 0.5, 0.0874], ["Au", "2a", 0, 0, 0], ["Zn", "2b", 0, 0, 0.5]], "relaxed_in": "r²SCAN", "starting_structure": "a calculated one from the Alexandria database"}, "values": {"sites": {"Sr1": {"Vzz_1e21_V_per_m2": -2.33, "asymmetry": 0.0, "isotope": "87Sr", "quadrupole_coupling_size_MHz": 17.1, "highest_NQR_line_MHz": 2.86}, "Sr2": {"Vzz_1e21_V_per_m2": -0.66, "asymmetry": 0.55, "isotope": "87Sr", "quadrupole_coupling_size_MHz": 4.87, "highest_NQR_line_MHz": 0.792}, "Zn": {"Vzz_1e21_V_per_m2": -0.29, "asymmetry": 0.0, "isotope": "67Zn", "quadrupole_coupling_size_MHz": 0.86, "highest_NQR_line_MHz": 0.258}}}, "ground_state": {"method": "r²SCAN", "program": "dft", "energy_above_hull_meV_per_atom": 45, "magnetic_order": "none"}, "notes_on_the_results": {"notes": ["By Löwdin's projections, Au's d orbitals hold 9.70 electrons, and dxy + dx²−y² − (dxz + dyz)/2 − dz² is 0.00, with z along the axis of Vzz. These counts move charge from anions to cations, so they compare only between sites with like neighbours, and to about 0.03 electron. A positive imbalance makes Vzz more positive, but uneven p orbitals, which aren't counted, often outweigh it.", "At Sr1, Sr2 and Zn, a coarser mesh of k-points may change the gradient by up to a quarter, or by 0.04 × 10²¹ V/m² where it is small."]}, "run_times": {"this_property": ["r²SCAN single point with electric field gradients (8 atoms, 1,600 k-points, 800 eV cutoff): 72 s on 16 vCPUs (AMD EPYC).", "r²SCAN single point with electric field gradients (8 atoms, 576 k-points, 800 eV cutoff): 79 s on 4 vCPUs (AMD EPYC).", "r²SCAN single point (8 atoms, 392 k-points): 21 s on 4 vCPUs (AMD EPYC).", "Together these used 26 vCPU-minutes."]}}